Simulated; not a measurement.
{"formula": "Ag3PO4", "space_group": "P-43n", "property": "thermal expansion", "method": {"name": "harmonic phonons by finite displacements in r²SCAN", "program": "Our DFT code for the forces and phonopy 4.13 for the interpolation, with our own scripts for the force constants and sums", "known_error": "In our tests of r²SCAN, 11 of 136 crystals with a measured structure had an imaginary mode, and in 7 crystals whose lowest mode was at 20i to 73i cm⁻¹, VASP's lay within 9 cm⁻¹ of it."}, "notes": ["The remaining notes are on the crystal's structure and ground state.", "A real form can lie above another if it is made at high pressure or temperature. DFT can also misrank two forms, as r²SCAN puts rutile above anatase, and hcp Co above bcc.", "r²SCAN puts Cu's and Ag's filled d levels too high, so such a compound's gap is typically 0.8 to 1.5 eV too narrow, and can close."], "caution": "Some of these results are doubtful; see the notes after them.", "structure": {"cell": {"a": 6.019}, "sites": [["Ag", "6c", 0.25, 0.5, 0], ["P", "2a", 0, 0, 0], ["O", "8e", 0.1488, 0.1488, 0.1488]], "relaxed_in": "r²SCAN", "starting_structure": "a measured one from the Crystallography Open Database"}, "values": {"mean_linear_expansion_at_300_K_1e-6_per_K": null}, "ground_state": {"method": "r²SCAN", "program": "our DFT code", "energy_above_hull_meV_per_atom": 12, "magnetic_order": "none"}, "notes_on_the_results": {"notes": ["No expansion was calculated, since the quasi-harmonic approximation needs every phonon to be real.", "There are imaginary modes at 3 of the 4 wavevectors that were calculated. The lowest calculated mode is 30i cm⁻¹ at Γ. It has 85% of its kinetic energy on Ag and 12% on O. Ag moves furthest. So the crystal would distort at 0 K, unless zero-point motion prevents it. Heat can make such a structure stable, which harmonic phonons can't show.", "The remaining notes are on the crystal's structure and ground state.", "The crystal lies 12 meV per atom above another structure of this formula, one built by analogy with a form of Ag₃VO₄, in space group C2/c."]}, "run_times": {"this_property": ["Our DFT code, r²SCAN single point (16 atoms, 256 k-points): 19 s on 4 vCPUs (AMD EPYC).", "Our DFT code, r²SCAN single point, 22 runs: from 21 s (16 atoms, 256 k-points) to 67 s (32 atoms, 128 k-points) on 16 vCPUs, summing to 18 min.", "Our DFT code, r²SCAN DFPT permittivity and Born charges with their ground state (16 atoms, 256 k-points, further k-points of its own for the field's response): 5 s on one H100 GPU.", "phonopy, phonon spectrum and thermal properties from given force constants (16 atoms): 2 s on 4 vCPUs (AMD EPYC).", "phonopy, phonon density of states from given force constants (16 atoms): 2 s on 4 vCPUs (AMD EPYC).", "Together these used 4.8 vCPU-hours and 5 s of an H100."]}}